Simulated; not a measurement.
{"step": "CH3F* → CH3* + F*", "face": "MnP-type RhSi(011)", "about": "Part of a network of reactions for the thermal atomic layer deposition of RhSi on itself. The slab was cut from the crystal at rev-vdW-DF2's lattice (a = 5.570, b = 3.107, c = 6.393 Å), and is 7.0 Å thick, with its lowest 50% of atoms held and Si outermost. In rev-vdW-DF2 it had the lowest surface energy of 38 endings of 9 low-index faces that aren't polar, each in its smallest cell, at chemical potentials midway between those of the film's equilibria with its two neighbouring solids. In rev-vdW-DF2's tests of this slab with Cl, CO and an adatom, a finer k-mesh than the energies' moved an energy of adsorption by up to 0.02 eV (1.2%), and more held layers by 0.05 eV (3.8%), where the percentages are of those energies' mean size. The film is taken to be this form of the crystal, though it may grow in another, or be amorphous.", "method": "Plane-wave PAW DFT in our DFT code. rev-vdW-DF2 made the structures and vibrations, from starts that learned potentials proposed, and r²SCAN+rVV10, optB88-vdW and RPBE are single points on those structures. optB88-vdW is close kin to rev-vdW-DF2, so their agreement shows little, and RPBE has no dispersion, so it binds large fragments too weakly. A star marks what is adsorbed. Each fragment is alone in its cell on a clean face, where a film that grows is crowded and rough. Energies are electronic, with no zero-point energy unless they say so. The slab is Rh48Si48, with its lowest 48 atoms held, in a cell of 1.58 nm² by 25 Å, with a dipole correction. Its k-mesh is 2×2 shifted for structures and 2×2 shifted for energies, which are extrapolated from a Gaussian smearing of 0.2 eV. Each energy had a search for lower electronic states. rev-vdW-DF2's also tested for a magnet, and the other methods have spin only where it found one. Wavenumbers are with the slab held still, so by the reduced mass the stretch of a bond to one of its atoms is too low, by up to about half where that atom is much the lighter. Reactants and products are each at their lowest found, and apart, from runs that aren't among those timed here. Free molecules and solids were relaxed in rev-vdW-DF2 too, in cells and meshes of their own, and each method has one cutoff for them and the slab. Atoms count as bonded within 1.22 times the sum of their covalent radii plus 0.1 Å, and hollows of different stacking aren't told apart.", "search": "The learned potential PET-MAD began 18 scans and 40 guesses with the bonds half made, and refined the lowest, which it also tried at 24 other places. Another learned potential climbed from 32 copies of the lowest tops. DFT tried 4 of the lowest paths, and a lower one may exist. Moves between sites and conformers are taken to be faster than the step. One calculator jumped between all these structures, which is the likely cause of any warning on its trajectory's energy.", "known_errors": ["Against 15 barriers of small molecules on Ru, Rh, Ir and NiAl, derived from measurements (three are those of functionals that match molecular beams, one of them RPBE), the mean absolute error was 0.41 eV (46% of the mean size) in rev-vdW-DF2, 0.50 (55%) in r²SCAN+rVV10, 0.35 (39%) in optB88-vdW and 0.16 (18%) in RPBE. On average rev-vdW-DF2 put the 7 from the gas 0.56 eV (77%) too low, the 5 splittings on the surface 0.29 eV (31%) too low and the 3 recombinations 0.28 eV (22%) too high. In rev-vdW-DF2, 29 differences between them of over 0.2 eV (0.87 on average) were 58% off, and 86% had the right sign. So rev-vdW-DF2 missed our pass mark (0.2 eV and 25%, with differences under 50% off and 85% right in sign). RPBE met it. Trends between faces are barely tested. No measured case had a halogen, a precursor or a large ligand, or was on Mo or a silicide.", "A random 162 steps were searched again on PET-MAD alone, about three times as hard and from another seed. In rev-vdW-DF2 its top was over 0.1 eV lower (about 14% of a typical barrier) in 24, and that much higher in 11. Only 10 of the lower ones were converged saddles that lead to the products, and those were at most 0.5 eV lower.", "As a test of the program alone, VASP made r²SCAN+rVV10 single points on the same structures for 1099 steps of smaller fragments without spin. Its barriers differed from our DFT code's by a mean 0.004 eV (0.6% of their mean size), and by at most 0.03."], "outcome": "The top is a saddle that was converged on DFT's forces, with a negative curvature along its mode. DFT relaxations from its two sides gave the structures before and after it. Those could stop at 0.05 eV/Å, so either may be a shelf and no true minimum.", "top_above_the_reactants_eV": {"rev-vdW-DF2": 0.49, "r²SCAN+rVV10": 0.45, "optB88-vdW": 0.44, "RPBE": 0.58, "range": "0.14 eV, 29% of their mean size (0.05 eV without RPBE)"}, "top_above_the_free_molecule_eV": {"rev-vdW-DF2": 0.19, "r²SCAN+rVV10": 0.09, "optB88-vdW": 0.1, "RPBE": 0.67, "range": "0.58 eV, 221% of their mean size (0.10 eV without RPBE)", "signs": "agree"}, "reaction_energy_eV": {"rev-vdW-DF2": -2.58, "r²SCAN+rVV10": -2.82, "optB88-vdW": -2.64, "RPBE": -2.58, "range": "0.24 eV, 9% of their mean size (0.24 eV without RPBE)", "signs": "agree"}, "rates": {"about": "By transition-state theory, at kT/h over the highest in free energy of the top and the two sides, with no tunnelling, diffusion or count of equivalent paths. Where two fragments meet, a constant is per site, and is to be multiplied by both coverages. The adsorbate's atoms vibrate harmonically on a rigid slab, with imaginary modes and those under 50 cm⁻¹ raised to that, which understates the entropy of what is loosely bound.", "°C": [200, 300, 400], "forward": {"rev-vdW-DF2_zero_point_change_to_the_top_eV": -0.1, "rev-vdW-DF2_prefactor_over_the_top_at_300_°C_per_s": "1.7e+12", "log10_rate_constant_per_s": {"rev-vdW-DF2": [8.0, 8.8, 9.4], "r²SCAN+rVV10": [8.4, 9.2, 9.7], "optB88-vdW": [8.5, 9.2, 9.7], "RPBE": [7.0, 8.0, 8.7], "range": [1.5, 1.2, 1.0], "range_without_RPBE": [0.5, 0.4, 0.3]}}, "backward": {"rev-vdW-DF2_zero_point_change_to_the_top_eV": -0.04, "rev-vdW-DF2_prefactor_over_the_top_at_300_°C_per_s": "2.5e+13", "log10_rate_constant_per_s": {"rev-vdW-DF2": [-18.9, -13.2, -9.2], "r²SCAN+rVV10": [-21.0, -15.0, -10.7], "optB88-vdW": [-19.0, -13.3, -9.3], "RPBE": [-19.9, -14.1, -9.9], "range": [2.1, 1.8, 1.5], "range_without_RPBE": [2.1, 1.8, 1.5]}}, "from_the_gas": {"about": "Of an ideal gas that is trapped at every collision, and then either leaves or takes this step, on 15 sites a nm².", "collisions_per_site_and_s_at_10_Pa": [14000.0, 13000.0, 12000.0], "log10_chance_per_collision": {"rev-vdW-DF2": [-3.8, -3.3, -3.0], "r²SCAN+rVV10": [-2.7, -2.4, -2.2], "optB88-vdW": [-2.8, -2.6, -2.3], "RPBE": [-8.9, -7.6, -6.6], "range": [6.2, 5.2, 4.4], "range_without_RPBE": [1.1, 0.9, 0.8]}}}, "in_rev-vdW-DF2": {"apart": {"CH3F*": "no bond to the slab", "CH3*": "C to 1 Si", "F*": "F to 1 Si"}, "along_the_path": {"before": {"eV_against_the_top_on_the_structures_mesh": -0.51, "parting_C1–F5_Å": 1.43, "bonded": "no bond to the slab"}, "top": {"eV_against_the_top_on_the_structures_mesh": 0.0, "parting_C1–F5_Å": 1.92, "bonded": "F to 1 Si"}, "after": {"eV_against_the_top_on_the_structures_mesh": -3.11, "parting_C1–F5_Å": 5.58, "bonded": "C to 1 Si; F to 1 Si"}}, "at_the_top": {"bonds_to_the_slab_Å": {"F5–Si(s)": [1.74]}, "own_bonds_Å": {"C1–H2": 1.09, "C1–H3": 1.09, "C1–H4": 1.09}, "bader_charge_e": -0.45, "bader_charges_e": {"C1": 0.07, "H2": 0.09, "H3": 0.08, "H4": 0.09, "F5": -0.78}, "work_function_eV": {"clean": 4.84, "with_it": 4.54}, "moment_of_the_cell_μB": 0.41, "largest_move_of_a_slab_atom_Å": 0.15, "wavenumbers_cm-1": "354i 50 78 110 134 141 394 669 707 1052 1355 1369 2993 3169 3197", "structure_Å": "C1 0.00 0.00 2.54; H2 -0.12 -0.96 2.04; H3 -0.27 0.09 3.59; H4 0.70 0.71 2.11; F5 -1.59 0.83 1.87; Si(s) -1.84 0.95 0.15"}}, "notes": ["The top's structure and vibrations were found without spin. Its single point has spin, which lowers it by 0.04 eV in rev-vdW-DF2.", "No barrier was sought between the gas and its adsorbed state."], "doubts": ["Some of these results are doubtful; see the notes after them."], "notes_on_the_results": {"doubts": ["The top has a force of 0.55 eV/Å in the run that gave its energy."]}, "run_times": ["a search for a fragment's poses with the learned potential PET-MAD (101 atoms): 279 s on 16 vCPUs (AMD EPYC).", "a search for a step's saddles with the learned potential PET-MAD (101 atoms): 1,310 s on 16 vCPUs (AMD EPYC).", "rev-vdW-DF2 search for a saddle and its ends in our DFT code, with the learned potential PET-MAD choosing the steps, 2 runs (101 atoms): 1,036 to 1,721 s each on 16 vCPUs (AMD EPYC).", "rev-vdW-DF2 relaxation of a slab in our DFT code (96 atoms): 34 s on 16 vCPUs (AMD EPYC).", "rev-vdW-DF2 single point on a slab in our DFT code, with a search for lower electronic states, 3 runs (96 to 101 atoms): 30 to 337 s each on 16 vCPUs (AMD EPYC).", "r²SCAN+rVV10 single point on a slab in our DFT code, with a search for lower electronic states, 2 runs (96 to 101 atoms): 138 to 257 s each on 16 vCPUs (AMD EPYC).", "optB88-vdW single point on a slab in our DFT code, with a search for lower electronic states, 2 runs (96 to 101 atoms): 26 to 233 s each on 16 vCPUs (AMD EPYC).", "RPBE single point on a slab in our DFT code, with a search for lower electronic states, 2 runs (96 to 101 atoms): 19 to 199 s each on 16 vCPUs (AMD EPYC).", "searches for saddles and their ends with a learned potential, and not DFT (101 atoms): 27 s on one shared H100.", "rev-vdW-DF2 force constants of an adsorbate by finite differences in our DFT code (101 atoms): 772 s on 16 vCPUs (AMD EPYC)."]}